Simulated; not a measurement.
{"formula": "Na3PaNb2N6", "space_group": "C2/m", "property": "refractive index and optical absorption", "method": {"name": "r²SCAN by independent particles, moved to HSE06's gap, without excitons, local fields, phonons or spin–orbit coupling", "program": "dft", "known_error": "In our tests on 54 crystals with direct gaps over 1.2 eV, it missed the refractive index measured below the gap by 3% on average, while Abbe numbers were about a quarter too high, and absorption near the edge was often only half the measured."}, "notes": ["If p, d or f levels of Pa form a band edge, spin–orbit coupling mixes them, which can brighten a weak or forbidden transition, though not one that parity forbids, and can shrink the spread between polarisations. r²SCAN misplaces the f levels of Pa, so the transitions from or to them are unreliable.", "The onsets share the error of HSE06's gap. In our three tests on gaps that end in an empty f level, HSE06 without spin–orbit coupling lay 0 to 1.1 eV above the measured optical gap.", "The remaining notes are on the crystal's structure and ground state.", "Few compounds of Pa have been made, so a missing competing phase is likelier than usual.", "The gap in r²SCAN is typically 20 to 30% too narrow, by our tests."], "structure": {"cell": {"a": 14.714, "b": 3.254, "c": 6.827, "beta": 106.24}, "sites": [["Na", "2a", 0, 0, 0], ["Na", "4i", 0.3271, 0, 0.6652], ["Pa", "2c", 0, 0, 0.5], ["Nb", "4i", 0.3312, 0, 0.1518], ["N", "4i", 0.1576, 0, 0.6308], ["N", "4i", 0.1809, 0, 0.0542], ["N", "4i", 0.4783, 0, 0.259]], "relaxed_in": "r²SCAN", "starting_structure": "a calculated one from the Alexandria database"}, "values": {"refractive_index_at_long_wavelengths": 2.79, "electronic_permittivity": 7.8, "refractive_index_at_589_nm": 3.14, "refractive_index_at_589_nm_by_polarisation": {"at 33° from c": 2.47, "along b": 3.39, "at 50° from a": 3.45}, "birefringence_at_long_wavelengths": 0.722, "birefringence_at_589_nm": 0.983, "abbe_number": null, "onset_of_direct_absorption_at_1_per_μm_eV": 2.64, "onset_above_band_gap_eV": 0.38, "onset_of_direct_absorption_at_10_per_μm_eV": 2.73, "direct_absorption_at_589_nm_per_μm": 0, "efficiency_of_an_ideal_solar_cell_0.5_μm_thick_by_direct_absorption_percent": 9.2}, "ground_state": {"method": "r²SCAN", "program": "dft", "energy_above_hull_meV_per_atom": 49, "magnetic_order": "none"}, "notes_on_the_results": {"notes": ["Every transition is moved up by 0.72 eV, which makes the least direct gap 2.40 eV, as in HSE06. The band gap in HSE06 is 2.25 eV, and without phonons nothing is absorbed between the two.", "The transition across r²SCAN's least direct gap, at Γ, is forbidden or nearly so: its Kane energy 2|p|²/m is under 0.01 eV. The first transition at that point whose mean Kane energy is 1 eV or more lies 0.37 eV higher.", "Some polarisation reaches 1 per μm at 2.57 eV, and at 2.72 eV all of them do, a spread of 0.15 eV. The first polarisation lies at 40° from c and the last at 15° from a, 81° apart.", "Up to 9 eV, the mean ε₂, smoothed by 0.1 eV, has peaks of 11 at 3.5 eV and 7.8 at 4.4 eV.", "The mean index rises by 0.4890 from 656 to 486 nm, for an Abbe number of 4.4, which doesn't count, since the crystal absorbs at or near those wavelengths.", "Sunlight (AM1.5G) offers 9.7 mA/cm² above the band gap of 2.25 eV, of which a film 500 nm thick on a mirror, with no reflection at its front, absorbs 5.2 by direct transitions. With only the radiative loss of a perfect absorber with that gap, a film's efficiency would be 9.2%."]}, "run_times": {"this_property": ["HSE06 single point with band energies (12 atoms, 80 k-points, bands at 7 k-points): 82 s on 16 vCPUs (Intel Xeon).", "r²SCAN single point with independent-particle optics (12 atoms, 108 k-points, 105 bands, k·p interpolation between the k-points): 30 s on 4 vCPUs (AMD EPYC).", "r²SCAN single point with independent-particle optics (12 atoms, 108 k-points, 1 k-point for the optics, 40 empty bands): 27 s on 4 vCPUs (Intel Xeon).", "Together these used 26 vCPU-minutes."]}}